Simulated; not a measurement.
{"formula": "Rb3NaV2Br9", "space_group": "C2/m", "property": "band gap", "method": {"name": "HSE06, without phonons or spin–orbit coupling", "program": "dft", "known_error": "In our tests on 44 magnetic insulators of 3d metals, HSE06 missed the measured gap, mostly an edge of absorption, by 0.7 eV on average, and was usually too wide."}, "notes": ["Whether the gap is direct is judged in the zone of the magnetic cell, which is twice as large as the crystal's primitive cell and folds its bands.", "HSE06 can hold up moments and open a false gap in a compound that is really a metal, as many with one d electron or a mixed valence are.", "The remaining notes are on the crystal's structure and ground state.", "r²SCAN+U+rVV10 can choose the wrong magnetic order, or give one to a crystal that really has none.", "With a U, an order of the d orbitals can distort a crystal far more than it really does."], "caution": "Some of these results are doubtful; see the notes after them.", "values": {"band_gap_eV": 0.83, "gap_type": "indirect, but nearly direct", "least_direct_gap_eV": 0.84, "sizes_of_the_largest_moments_within_atomic_spheres_μB": {"V": 2.49}}, "structure": {"cell": {"a": 12.93, "b": 7.538, "c": 9.259, "beta": 90.49}, "sites": [["Rb", "2a", 0, 0, 0], ["Rb", "4i", 0.3325, 0, 0.342], ["Na", "2c", 0, 0, 0.5], ["V", "4i", 0.3349, 0, 0.8352], ["Br", "2b", 0, 0.5, 0], ["Br", "4e", 0.25, 0.25, 0], ["Br", "4i", 0.1729, 0, 0.6822], ["Br", "8j", 0.0863, 0.2589, 0.3203]], "relaxed_in": "r²SCAN+U+rVV10 (U = 1 eV on V)", "starting_structure": "a calculated one from the Alexandria database"}, "ground_state": {"method": "r²SCAN+U+rVV10", "program": "dft", "energy_above_hull_meV_per_atom": 47, "band_gap_eV": 0.09, "magnetic_order": "antiferromagnetic", "kind_of_order_is_decided_in_this_method": false}, "notes_on_the_results": {"notes": ["HSE06's state is the lower of two that were found with the d or f orbitals filled differently, by 5 meV per atom.", "The remaining notes are on the crystal's structure and ground state.", "The crystal's relaxation began in space group P-3m1 with 15 atoms in the primitive cell, and didn't keep that symmetry.", "The magnetic order is undecided, since a last start reached a state below the one that is given, and no other orders were tried there.", "Relaxed from bonds that are long and short in turn from ion to ion, which the starting structure's symmetry forbids, the crystal reaches a state with parallel spins that lies 3.8 meV per V below the state that is given. That shifts atoms by up to 0.42 Å, and the gain includes any tilts or other moves that come with it. So it would distort, and the values are the undistorted crystal's."]}, "run_times": {"this_property": ["HSE06 single point with band energies, 3 runs (30 atoms, 12 k-points, spin-polarised): from 2.1 min (bands at 5 k-points) to 2.9 min (bands at 7 k-points) on 32 vCPUs (Intel Xeon), summing to 7.5 min.", "PBEsol+U single point, 2 runs (30 atoms, 4 k-points, spin-polarised): 27 to 46 s each on 4 vCPUs (Intel Xeon).", "PBEsol+U search for the lowest filling of the orbitals (30 atoms, 4 k-points, spin-polarised, light settings): 11 min on 4 vCPUs (Intel Xeon).", "Together these used 4.9 vCPU-hours."]}}